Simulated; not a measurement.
{"formula": "Ni4IrPd", "space_group": "P4/mmm", "property": "optical response and colour of a metal", "method": {"name": "r²SCAN", "program": "dft", "known_error": "In our tests on 21 metals, its reflectance near 633 nm missed the measured one by 4 percentage points in the median, but by 19 to 28 in copper, TiN and AuAl₂, and in an earlier test by 38 in VN."}, "notes": ["The spectrum is that of independent particles, without local fields or spin–orbit coupling. The free electrons' damping isn't calculated, but taken as 0.1 eV. The transitions between bands are smeared by 0.1 eV, and their lifetimes, which would smooth peaks and dips, are left out.", "A reflectance is a flat surface's at normal incidence, and the colour is that of its mirror reflection in daylight. They and ε are means over polarisations. The film is free-standing and has that mean ε, and the sunlight is AM1.5G. The sphere is far smaller than the wavelength, and a value for a range is a mean over photon energy.", "These are the figures of the magnetic order that is given, and can change much with that order. The plasma energy and colour can be far off if the moments are false.", "The lowest plasmon is taken as the first energy at which ε₁ rises through zero with an ε₂ under 2, or under 5 if that zero is sharp.", "The remaining notes are on the crystal's structure and ground state.", "r²SCAN can give a metal moments that are too large, or that the real one lacks, and can choose the wrong order."], "structure": {"cell": {"a": 2.616, "c": 10.575}, "sites": [["Ni", "2g", 0, 0, 0.3249], ["Ni", "2h", 0.5, 0.5, 0.1711], ["Ir", "1a", 0, 0, 0], ["Pd", "1d", 0.5, 0.5, 0.5]], "relaxed_in": "r²SCAN", "starting_structure": "a calculated one from the Alexandria database"}, "values": {"unscreened_plasma_energy_of_free_electrons_eV": 5.95, "least_unscreened_plasma_energy_over_polarisations_eV": 4.91, "polarisation_of_plasmon_and_onset": "across c", "lowest_plasmon_eV": null, "interband_onset_eV": null, "reflectance_percent": {"450 nm": 65, "550 nm": 69, "633 nm": 75, "650 nm": 75}, "permittivity_at_633_nm": {"ε1": -20, "ε2": 21}, "interband_ε2": {"0.5 eV": 125, "0.75 eV": 69, "1 eV": 52, "1.25 eV": 43, "1.5 eV": 35, "2 eV": 20, "3 eV": 13, "5 eV": 5.4}, "plasmonic_quality_−ε1/ε2_at_633_nm": 0.93, "colour_CIELAB": {"L*": 87, "a*": 3, "b*": 4, "C*": 6}, "sunlight_absorbed_by_an_opaque_piece_percent": 25, "daylight_through_a_10_nm_film_percent": 21, "width_of_hyperbolic_range_eV": 0.0, "absorption_of_a_small_sphere_in_water_um2_per_um3": {"400 to 700 nm": 13, "700 to 1350 nm": 2.6}, "mean_interband_ε2_from_800_to_2500_nm": 58}, "ground_state": {"method": "r²SCAN", "program": "dft", "energy_above_hull_meV_per_atom": 69, "magnetic_order": "ferromagnetic"}, "notes_on_the_results": {"notes": ["The free electrons' plasma energy is 5.95 eV (6.4 across c and 4.9 along c). The plasmon is given for light polarised across c, where the crystal conducts best. That polarisation's ε₁ first rises through zero at 8.74 eV, but with an ε₂ of 2.7 that is too damped to count as a plasmon. With such a loss a zero counts only if its width is under a fifth of its energy, and this one's width is 6.49 eV. That polarisation has no plasmon up to 24 eV.", "For light polarised across c, the ε₂ of the transitions between bands is already over 1 at 0.3 eV, the lowest energy that is looked at, so no onset is given.", "At 633 nm, depending on the polarisation, it reflects 76% across c and 73% along c, a contrast of 3 points.", "The absorption of a small sphere of it in water has no strong, clear peak between 0.5 and 5 eV, but rises to 99 μm² per μm³ by 5 eV. The sphere's plasmon needs ε₁ near −3.5 and a small ε₂."]}, "run_times": {"this_property": ["r²SCAN single point with independent-particle optics (6 atoms, 1,176 k-points, 588-point k-mesh for the optics, 112 bands, k·p interpolation between the k-points, spin-polarised): 2.3 min on 4 vCPUs (AMD EPYC)."]}}